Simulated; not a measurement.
{"formula": "TlBiVBr6", "space_group": "P-31c", "property": "effective masses", "method": {"name": "r²SCAN+U+rVV10 without spin–orbit coupling or phonons, as the bare bands' conductivity masses, averaged over each edge's carriers at 300 K", "program": "The DFT code and BoltzTraP2 26.3.1"}, "notes": ["A carrier's mass is the harmonic mean over directions.", "The distance to the next band is the least at one k-point, among the states within 0.1 eV of the edge.", "The masses are averaged over magnetic domains.", "Spin–orbit coupling on its heavy atoms can change the masses markedly.", "The moments are held in their order, which a real crystal may have lost at 300 K. Another order, even of nearly the same energy, can halve or double a heavy mass.", "These masses can depend strongly on the U, and with the same U two codes differed by a quarter in one of our tests. Real carriers in such a crystal may hop as small polarons, which are left out.", "The remaining notes are on the crystal's structure and ground state.", "In our tests on five chlorides and bromides, the gap in r²SCAN with a U was up to 1.5 eV too narrow.", "With spin–orbit coupling a gap in r²SCAN+U+rVV10 is usually too narrow, so it needn't be nearer the real one than the gap without.", "r²SCAN+U+rVV10 can choose the wrong magnetic order, or give one to a crystal that really has none."], "caution": "Some of these results are doubtful; see the notes after them.", "values": {"electron_mass_mₑ": 2.1, "electron_masses_by_direction_mₑ": {"in the ab plane": 2.1, "along c": 2.1}, "electron_density_of_states_mass_mₑ": 3.9, "effective_density_of_conduction_states_at_300_K_per_cm3": 2e+20, "distance_to_the_next_conduction_band_of_its_spin_eV": 0.0, "hole_mass_mₑ": 9.0, "hole_masses_by_direction_mₑ": {"in the ab plane": 13, "along c": 5.4}, "hole_density_of_states_mass_mₑ": 5.0, "effective_density_of_valence_states_at_300_K_per_cm3": 2.8e+20, "distance_to_the_next_valence_band_of_its_spin_eV": 0.0}, "structure": {"cell": {"a": 7.139, "c": 13.904}, "sites": [["Tl", "2b", 0, 0, 0], ["Bi", "2c", "1/3", "2/3", 0.25], ["V", "2d", "2/3", "1/3", 0.25], ["Br", "12i", 0.0224, 0.3808, 0.6359]], "relaxed_in": "r²SCAN+U+rVV10 (U = 1 eV on V)", "starting_structure": "a calculated one from the Alexandria database"}, "ground_state": {"method": "r²SCAN+U+rVV10", "program": "dft", "energy_above_hull_meV_per_atom": 42, "magnetic_order": "antiferromagnetic", "kind_of_order_is_decided_in_this_method": false}, "notes_on_the_results": {"notes": ["The magnetic cell is twice as large as the crystal's primitive cell. That folds the bands, so the next band can be the same one, brought from another wavevector.", "The remaining notes are on the crystal's structure and ground state.", "The magnetic order is undecided, since the lowest states are too close to rank with confidence. The spins lie 7.1 Å or more apart and hardly couple, so they would be paramagnetic at all but the lowest temperatures.", "The gap depends on the order: in r²SCAN+U+rVV10 and on the same k-points, another state, with a net moment of 3.0 μB per formula unit, has a gap that is 0.06 eV narrower.", "The ground state's band edges weren't searched for again with spin–orbit coupling, so its gap with that may be too wide."], "on_the_method": {"known_error": "We have no test on magnets or on bands as narrow as its holes', whose masses depend strongly on the functional and the U, and whose real carriers often hop as small polarons."}}, "run_times": {"this_property": ["r²SCAN+U+rVV10 single point with band energies, 8 runs (36 atoms, 54 k-points, spin-polarised): from 2.3 min (bands at 20 k-points) to 7.1 min (bands at 262 k-points) on 16 vCPUs, summing to 37 min.", "BoltzTraP2, band interpolation and Boltzmann transport (36 atoms, 36 bands, 466 irreducible k-points): 19 s on 4 vCPUs (Intel Xeon).", "Together these used 9.8 vCPU-hours."]}}